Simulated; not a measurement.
{"material": "amorphous La₀.₈Mg₀.₂O₁.₄ on 4H-SiC", "family": "amorphous insulators on GaN and silicon carbide", "design": {"channel": "4H-SiC", "host": "La", "guest": "Mg", "share": 0.2, "nitrogen": 0}, "what": "one periodic stack of amorphous La₀.₈Mg₀.₂O₁.₄ and 4H-SiC(0001), with two interfaces", "formula": "La28Mg7C120H24O61Si120", "method": "Quenched from the melt with the learned potential PET-MAD, and partly relaxed in r²SCAN with the channel's inner planes held. The barriers use this stack's line-up, HSE06 edges for the channel, and dielectric-dependent PBE0 edges for the vibrating glass. The channel is two mirrored halves, whose backs are capped with hydrogen and face each other across a gap.", "check_against_measurements": {"summary": "Barriers for holes were compared with 18 photoemission values from three groups, mostly of simple oxides on GaN. A change of insulator within one group's values was 0.63 eV off, against 1.03 eV for predicting no change, but among the metal oxides alone it was hardly better than predicting no change. Barriers for electrons failed the same check (1.6 eV off, no better than no change), and oxynitrides, the interface's own dipole and the other properties are unchecked.", "properties": {"barrier for holes": {"bar": "missed, with an error in a change of 0.63 eV, where 0.5 was allowed and predicting no change gives 1.03", "least_change_taken_as_resolved": "0.65 eV"}}, "failed": {"barrier for electrons": "an error in a change of 1.63 eV, against a bar of 0.50 and 1.60 for predicting no change"}}, "known_limit": "Against 12 measured cases on GaN and SiC, ten of this method's conduction edges were within about 0.8 eV, as often high as low. MgO's was about 3 eV too low, and that of an oxide of Al and Ti 1.5 eV too high. So a change in the barrier for electrons between insulators was no better than predicting none.", "caveats": ["By our own rule, a cell is partly crystallised if its cations' strongest Bragg peak is over half a perfect crystal's. Glassy ones have 0.15 to 0.4 of it, and some lie between.", "The hybrid's gaps of these glasses can miss those of real films by about 2 eV either way. Silica's is 9.9 eV against a measured 8.9 (Afanas'ev and Stesmans, 2000), and MgO's barriers on GaN are 2.3 eV for holes and 0.1 for electrons, against a measured 1.2 and 2.8 (Supardan and colleagues, 2019)."], "quench_ps": 13.8, "partly_crystallised": false, "strongest_bragg_peak_of_the_cations": 0.462, "barriers_ev": {"electrons": -0.136, "holes": 2.192}, "r2scan_gap_at_one_k_point_ev": 1.225, "largest_force_left_ev_angstrom": 0.081, "structure_from_learned_potential": {"lattice_angstrom": [[9.228, 5.328, 0.0], [-9.228, 5.328, 0.0], [0.0, 0.0, 45.735]], "sites_fractional": [["Si", 0.993, 0.5021, 0.5979], ["Si", 0.1719, 0.8372, 0.6007], ["Si", 0.0012, 0.0031, 0.6014], ["Si", 0.165, 0.3366, 0.6007], ["Si", 0.3269, 0.6633, 0.5996], ["Si", 0.3312, 0.1683, 0.5993], ["Si", 0.4997, 0.502, 0.6002], ["Si", 0.6711, 0.8355, 0.5996], ["Si", 0.5073, 0.9949, 0.5989], ["Si", 0.659, 0.324, 0.5991], ["Si", 0.8321, 0.6671, 0.5999], ["Si", 0.8359, 0.1734, 0.5994], ["C", 0.1647, 0.6687, 0.5856], ["C", 0.3385, 0.0024, 0.5866], ["C", 0.1649, 0.1686, 0.5864], ["C", 0.3323, 0.4997, 0.5862], ["C", 0.4991, 0.8266, 0.5856], ["C", 0.4973, 0.3341, 0.5859], ["C", 0.667, 0.6676, 0.5859], ["C", 0.8356, 0.0034, 0.5864], ["C", 0.6671, 0.1644, 0.5848], ["C", 0.8247, 0.4972, 0.5853], ["C", 0.002, 0.8353, 0.5872], ["C", 0.0015, 0.338, 0.5854], ["Si", 0.1665, 0.6674, 0.5442], ["Si", 0.3343, 0.0004, 0.5447], ["Si", 0.1659, 0.167, 0.5446], ["Si", 0.333, 0.4998, 0.5445], ["Si", 0.4998, 0.8318, 0.5442], ["Si", 0.4994, 0.3336, 0.5444], ["Si", 0.6666, 0.6667, 0.5444], ["Si", 0.8339, 0.0006, 0.5447], ["Si", 0.6668, 0.1663, 0.5439], ["Si", 0.8313, 0.4994, 0.5441], ["Si", 0.0004, 0.8339, 0.545], ["Si", 0.0005, 0.334, 0.5442], ["C", 0.1667, 0.5, 0.5305], ["C", 0.3333, 0.8333, 0.5305], ["C", 0.1667, 1.0, 0.5305], ["C", 0.3333, 0.3333, 0.5305], ["C", 0.5, 0.6667, 0.5305], ["C", 0.5, 0.1667, 0.5305], ["C", 0.6667, 0.5, 0.5305], ["C", 0.8333, 0.8333, 0.5305], ["C", 0.6667, 1.0, 0.5305], ["C", 0.8333, 0.3333, 0.5305], ["C", 0.0, 0.6667, 0.5305], ["C", 0.0, 0.1667, 0.5305], ["Si", 0.1667, 0.5, 0.4891], ["Si", 0.3333, 0.8333, 0.4891], ["Si", 0.1667, 1.0, 0.4891], ["Si", 0.3333, 0.3333, 0.4891], ["Si", 0.5, 0.6667, 0.4891], ["Si", 0.5, 0.1667, 0.4891], ["Si", 0.6667, 0.5, 0.4891], ["Si", 0.8333, 0.8333, 0.4891], ["Si", 0.6667, 1.0, 0.4891], ["Si", 0.8333, 0.3333, 0.4891], ["Si", 0.0, 0.6667, 0.4891], ["Si", 0.0, 0.1667, 0.4891], ["C", 0.1667, 0.6667, 0.4753], ["C", 0.3333, 0.0, 0.4753], ["C", 0.1667, 0.1667, 0.4753], ["C", 0.3333, 0.5, 0.4753], ["C", 0.5, 0.8333, 0.4753], ["C", 0.5, 0.3333, 0.4753], ["C", 0.6667, 0.6667, 0.4753], ["C", 0.8333, 0.0, 0.4753], ["C", 0.6667, 0.1667, 0.4753], ["C", 0.8333, 0.5, 0.4753], ["C", 0.0, 0.8333, 0.4753], ["C", 0.0, 0.3333, 0.4753], ["Si", 0.1667, 0.6667, 0.434], ["Si", 0.3333, 0.0, 0.434], ["Si", 0.1667, 0.1667, 0.434], ["Si", 0.3333, 0.5, 0.434], ["Si", 0.5, 0.8333, 0.434], ["Si", 0.5, 0.3333, 0.434], ["Si", 0.6667, 0.6667, 0.434], ["Si", 0.8333, 0.0, 0.434], ["Si", 0.6667, 0.1667, 0.434], ["Si", 0.8333, 0.5, 0.434], ["Si", 0.0, 0.8333, 0.434], ["Si", 0.0, 0.3333, 0.434], ["C", 1.0, 0.5, 0.4204], ["C", 0.1667, 0.8333, 0.4204], ["C", 0.0, 0.0, 0.4204], ["C", 0.1667, 0.3333, 0.4204], ["C", 0.3333, 0.6667, 0.4204], ["C", 0.3333, 0.1667, 0.4204], ["C", 0.5, 0.5, 0.4204], ["C", 0.6667, 0.8333, 0.4204], ["C", 0.5, 1.0, 0.4204], ["C", 0.6667, 0.3333, 0.4204], ["C", 0.8333, 0.6667, 0.4204], ["C", 0.8333, 0.1667, 0.4204], ["Si", 1.0, 0.5, 0.379], ["Si", 0.1667, 0.8333, 0.379], ["Si", 0.0, 0.0, 0.379], ["Si", 0.1667, 0.3333, 0.379], ["Si", 0.3333, 0.6667, 0.379], ["Si", 0.3333, 0.1667, 0.379], ["Si", 0.5, 0.5, 0.379], ["Si", 0.6667, 0.8333, 0.379], ["Si", 0.5, 1.0, 0.379], ["Si", 0.6667, 0.3333, 0.379], ["Si", 0.8333, 0.6667, 0.379], ["Si", 0.8333, 0.1667, 0.379], ["C", 0.1667, 0.6667, 0.3652], ["C", 0.3333, 0.0, 0.3652], ["C", 0.1667, 0.1667, 0.3652], ["C", 0.3333, 0.5, 0.3652], ["C", 0.5, 0.8333, 0.3652], ["C", 0.5, 0.3333, 0.3652], ["C", 0.6667, 0.6667, 0.3652], ["C", 0.8333, 0.0, 0.3652], ["C", 0.6667, 0.1667, 0.3652], ["C", 0.8333, 0.5, 0.3652], ["C", 0.0, 0.8333, 0.3652], ["C", 0.0, 0.3333, 0.3652], ["H", 0.1667, 0.6667, 0.3418], ["H", 0.3333, 0.0, 0.3418], ["H", 0.1667, 0.1667, 0.3418], ["H", 0.3333, 0.5, 0.3418], ["H", 0.5, 0.8333, 0.3418], ["H", 0.5, 0.3333, 0.3418], ["H", 0.6667, 0.6667, 0.3418], ["H", 0.8333, 0.0, 0.3418], ["H", 0.6667, 0.1667, 0.3418], ["H", 0.8333, 0.5, 0.3418], ["H", 0.0, 0.8333, 0.3418], ["H", 0.0, 0.3333, 0.3418], ["Si", 0.9988, 0.5008, 0.9981], ["Si", 0.1682, 0.8362, 0.9991], ["Si", 0.9975, 0.9978, 0.9995], ["Si", 0.1656, 0.333, 0.9984], ["Si", 0.3357, 0.6669, 0.9986], ["Si", 0.3325, 0.1721, 0.9992], ["Si", 0.5085, 0.5059, 0.0001], ["Si", 0.6672, 0.8374, 0.0004], ["Si", 0.4981, 0.0, 0.999], ["Si", 0.6609, 0.3316, 0.0011], ["Si", 0.8358, 0.6674, 0.0057], ["Si", 0.8317, 0.1695, 0.9987], ["C", 0.1672, 0.6673, 0.0126], ["C", 0.3332, 0.0035, 0.0131], ["C", 0.1637, 0.1663, 0.0132], ["C", 0.3354, 0.5002, 0.0126], ["C", 0.4992, 0.8338, 0.0136], ["C", 0.4981, 0.3359, 0.0146], ["C", 0.6698, 0.6723, 0.0151], ["C", 0.8337, 0.0033, 0.0135], ["C", 0.6649, 0.1659, 0.0137], ["C", 0.8327, 0.4977, 0.0142], ["C", 0.0035, 0.8359, 0.0146], ["C", 0.9999, 0.3354, 0.0127], ["Si", 0.1669, 0.6666, 0.0543], ["Si", 0.3334, 0.0007, 0.0545], ["Si", 0.1661, 0.1667, 0.0546], ["Si", 0.3334, 0.4998, 0.0543], ["Si", 0.4996, 0.8335, 0.0548], ["Si", 0.499, 0.3334, 0.0552], ["Si", 0.667, 0.6676, 0.0559], ["Si", 0.8335, 0.0011, 0.0548], ["Si", 0.6662, 0.166, 0.0548], ["Si", 0.8336, 0.4995, 0.0555], ["Si", 0.0009, 0.834, 0.0556], ["Si", 0.0001, 0.3338, 0.0543], ["C", 0.1667, 0.5, 0.0687], ["C", 0.3333, 0.8333, 0.0687], ["C", 0.1667, 1.0, 0.0687], ["C", 0.3333, 0.3333, 0.0687], ["C", 0.5, 0.6667, 0.0687], ["C", 0.5, 0.1667, 0.0687], ["C", 0.6667, 0.5, 0.0687], ["C", 0.8333, 0.8333, 0.0687], ["C", 0.6667, 1.0, 0.0687], ["C", 0.8333, 0.3333, 0.0687], ["C", 0.0, 0.6667, 0.0687], ["C", 0.0, 0.1667, 0.0687], ["Si", 0.1667, 0.5, 0.1101], ["Si", 0.3333, 0.8333, 0.1101], ["Si", 0.1667, 1.0, 0.1101], ["Si", 0.3333, 0.3333, 0.1101], ["Si", 0.5, 0.6667, 0.1101], ["Si", 0.5, 0.1667, 0.1101], ["Si", 0.6667, 0.5, 0.1101], ["Si", 0.8333, 0.8333, 0.1101], ["Si", 0.6667, 1.0, 0.1101], ["Si", 0.8333, 0.3333, 0.1101], ["Si", 0.0, 0.6667, 0.1101], ["Si", 0.0, 0.1667, 0.1101], ["C", 0.1667, 0.6667, 0.1239], ["C", 0.3333, 0.0, 0.1239], ["C", 0.1667, 0.1667, 0.1239], ["C", 0.3333, 0.5, 0.1239], ["C", 0.5, 0.8333, 0.1239], ["C", 0.5, 0.3333, 0.1239], ["C", 0.6667, 0.6667, 0.1239], ["C", 0.8333, 0.0, 0.1239], ["C", 0.6667, 0.1667, 0.1239], ["C", 0.8333, 0.5, 0.1239], ["C", 0.0, 0.8333, 0.1239], ["C", 0.0, 0.3333, 0.1239], ["Si", 0.1667, 0.6667, 0.1652], ["Si", 0.3333, 0.0, 0.1652], ["Si", 0.1667, 0.1667, 0.1652], ["Si", 0.3333, 0.5, 0.1652], ["Si", 0.5, 0.8333, 0.1652], ["Si", 0.5, 0.3333, 0.1652], ["Si", 0.6667, 0.6667, 0.1652], ["Si", 0.8333, 0.0, 0.1652], ["Si", 0.6667, 0.1667, 0.1652], ["Si", 0.8333, 0.5, 0.1652], ["Si", 0.0, 0.8333, 0.1652], ["Si", 0.0, 0.3333, 0.1652], ["C", 1.0, 0.5, 0.1788], ["C", 0.1667, 0.8333, 0.1788], ["C", 0.0, 0.0, 0.1788], ["C", 0.1667, 0.3333, 0.1788], ["C", 0.3333, 0.6667, 0.1788], ["C", 0.3333, 0.1667, 0.1788], ["C", 0.5, 0.5, 0.1788], ["C", 0.6667, 0.8333, 0.1788], ["C", 0.5, 1.0, 0.1788], ["C", 0.6667, 0.3333, 0.1788], ["C", 0.8333, 0.6667, 0.1788], ["C", 0.8333, 0.1667, 0.1788], ["Si", 1.0, 0.5, 0.2202], ["Si", 0.1667, 0.8333, 0.2202], ["Si", 0.0, 0.0, 0.2202], ["Si", 0.1667, 0.3333, 0.2202], ["Si", 0.3333, 0.6667, 0.2202], ["Si", 0.3333, 0.1667, 0.2202], ["Si", 0.5, 0.5, 0.2202], ["Si", 0.6667, 0.8333, 0.2202], ["Si", 0.5, 1.0, 0.2202], ["Si", 0.6667, 0.3333, 0.2202], ["Si", 0.8333, 0.6667, 0.2202], ["Si", 0.8333, 0.1667, 0.2202], ["C", 0.1667, 0.6667, 0.234], ["C", 0.3333, 0.0, 0.234], ["C", 0.1667, 0.1667, 0.234], ["C", 0.3333, 0.5, 0.234], ["C", 0.5, 0.8333, 0.234], ["C", 0.5, 0.3333, 0.234], ["C", 0.6667, 0.6667, 0.234], ["C", 0.8333, 0.0, 0.234], ["C", 0.6667, 0.1667, 0.234], ["C", 0.8333, 0.5, 0.234], ["C", 0.0, 0.8333, 0.234], ["C", 0.0, 0.3333, 0.234], ["H", 0.1667, 0.6667, 0.2574], ["H", 0.3333, 0.0, 0.2574], ["H", 0.1667, 0.1667, 0.2574], ["H", 0.3333, 0.5, 0.2574], ["H", 0.5, 0.8333, 0.2574], ["H", 0.5, 0.3333, 0.2574], ["H", 0.6667, 0.6667, 0.2574], ["H", 0.8333, 0.0, 0.2574], ["H", 0.6667, 0.1667, 0.2574], ["H", 0.8333, 0.5, 0.2574], ["H", 0.0, 0.8333, 0.2574], ["H", 0.0, 0.3333, 0.2574], ["La", 0.2057, 0.2188, 0.6731], ["Mg", 0.1703, 0.9485, 0.8019], ["O", 0.3469, 0.0597, 0.8256], ["O", 0.0279, 0.2899, 0.6961], ["O", 0.1636, 0.3264, 0.9627], ["La", 0.7664, 0.7115, 0.7954], ["O", 0.4413, 0.8676, 0.764], ["O", 0.7132, 0.3303, 0.846], ["La", 0.4294, 0.6198, 0.8518], ["La", 0.0962, 0.5015, 0.6685], ["O", 0.3097, 0.6514, 0.6357], ["La", 0.015, 0.0011, 0.746], ["La", 0.0154, 0.8149, 0.67], ["O", 0.1724, 0.2812, 0.8916], ["O", 0.6843, 0.8402, 0.6359], ["O", 0.6516, 0.3318, 0.9664], ["Mg", 0.1686, 0.6707, 0.9455], ["O", 0.8425, 0.1904, 0.6347], ["La", 0.3715, 0.4105, 0.9299], ["Mg", 0.8856, 0.0651, 0.8018], ["La", 0.9932, 0.5348, 0.8132], ["La", 0.4224, 0.0601, 0.6636], ["O", 0.5425, 0.5294, 0.9652], ["O", 0.7364, 0.894, 0.7723], ["La", 0.5502, 0.2842, 0.8008], ["La", 0.8113, 0.5127, 0.7406], ["O", 0.9459, 0.6865, 0.847], ["O", 0.0218, 0.5205, 0.7598], ["O", 0.6341, 0.2952, 0.6346], ["O", 0.5702, 0.5798, 0.7], ["La", 0.7624, 0.3215, 0.9275], ["O", 0.4726, 0.4161, 0.8367], ["O", 0.6683, 0.8328, 0.9649], ["O", 0.3361, 0.6665, 0.9628], ["La", 0.2068, 0.7909, 0.8637], ["O", 0.8293, 0.669, 0.636], ["Mg", 0.4187, 0.918, 0.8064], ["La", 0.5351, 0.7253, 0.7396], ["La", 0.302, 0.2035, 0.8616], ["O", 0.4611, 0.267, 0.694], ["O", 0.7767, 0.4943, 0.7924], ["La", 0.9802, 0.1417, 0.9296], ["O", 0.9827, 0.975, 0.9643], ["O", 0.1889, 0.8498, 0.6369], ["O", 0.8254, 0.903, 0.9071], ["La", 0.498, 0.6994, 0.6656], ["O", 0.2283, 0.006, 0.762], ["O", 0.5697, 0.2453, 0.7489], ["O", 0.9926, 0.5072, 0.9624], ["O", 0.94, 0.1815, 0.766], ["Mg", 0.3585, 0.1273, 0.73], ["Mg", 0.0389, 0.3164, 0.8672], ["O", 0.9898, 0.9535, 0.8071], ["O", 0.9231, 0.5785, 0.6941], ["La", 0.8282, 0.0463, 0.6696], ["O", 0.4461, 0.8454, 0.8452], ["O", 0.2767, 0.7796, 0.9107], ["O", 0.5708, 0.5412, 0.7607], ["O", 0.6349, 0.9207, 0.7055], ["O", 0.2615, 0.2609, 0.7312], ["La", 0.9222, 0.9084, 0.8615], ["La", 0.5247, 0.8421, 0.9264], ["O", 0.9325, 0.7533, 0.7523], ["O", 0.149, 0.5164, 0.8499], ["O", 0.6244, 0.1, 0.8023], ["La", 0.7974, 0.7279, 0.9417], ["O", 0.5247, 0.9771, 0.6342], ["O", 0.5655, 0.0644, 0.9043], ["O", 0.5049, 0.5105, 0.6365], ["La", 0.6701, 0.0793, 0.754], ["La", 0.1251, 0.3813, 0.741], ["O", 0.8841, 0.2484, 0.896], ["O", 0.975, 0.5104, 0.633], ["O", 0.1889, 0.7718, 0.8034], ["O", 0.999, 0.9995, 0.6961], ["O", 0.4911, 0.9921, 0.9635], ["Mg", 0.4727, 0.407, 0.7262], ["O", 0.3229, 0.1677, 0.6354], ["O", 0.2564, 0.9459, 0.7034], ["O", 0.488, 0.6225, 0.8992], ["La", 0.677, 0.1062, 0.8578], ["O", 0.1634, 0.3442, 0.637], ["O", 0.1615, 0.9686, 0.8835], ["La", 0.6983, 0.5159, 0.8662], ["O", 0.6928, 0.7321, 0.8434], ["O", 0.8309, 0.1756, 0.9629], ["La", 0.3448, 0.0361, 0.9285], ["O", 0.7928, 0.5544, 0.9117], ["O", 0.1633, 0.8355, 0.9635], ["La", 0.2035, 0.7758, 0.7453], ["O", 0.0057, 0.0093, 0.6378], ["O", 0.9112, 0.1314, 0.8425], ["O", 0.3327, 0.1857, 0.9638], ["O", 0.2879, 0.6146, 0.7178], ["La", 0.6718, 0.4701, 0.6657], ["O", 0.4513, 0.278, 0.9003]]}, "structure_after_r2scan": {"lattice_angstrom": [[9.228, 5.328, 0.0], [-9.228, 5.328, 0.0], [0.0, 0.0, 45.735]], "sites_fractional": [["Si", 0.9944, 0.5032, 0.5975], ["Si", 0.1735, 0.8373, 0.5998], ["Si", 0.002, 0.0017, 0.6008], ["Si", 0.1667, 0.3354, 0.6002], ["Si", 0.3259, 0.6619, 0.5989], ["Si", 0.3332, 0.1682, 0.599], ["Si", 0.5005, 0.5019, 0.5995], ["Si", 0.6706, 0.8342, 0.5992], ["Si", 0.5078, 0.9946, 0.5983], ["Si", 0.6604, 0.3242, 0.5985], ["Si", 0.8333, 0.6675, 0.5992], ["Si", 0.8371, 0.1735, 0.5996], ["C", 0.1652, 0.6687, 0.585], ["C", 0.3397, 0.0028, 0.5862], ["C", 0.1661, 0.1676, 0.5862], ["C", 0.3327, 0.4991, 0.5858], ["C", 0.4987, 0.8259, 0.5853], ["C", 0.4985, 0.3341, 0.5855], ["C", 0.6679, 0.6676, 0.5855], ["C", 0.836, 0.0032, 0.5865], ["C", 0.6686, 0.1644, 0.5846], ["C", 0.826, 0.4972, 0.585], ["C", 0.0031, 0.8351, 0.5867], ["C", 0.0026, 0.338, 0.5856], ["Si", 0.1665, 0.6673, 0.544], ["Si", 0.3346, 0.0006, 0.5445], ["Si", 0.1662, 0.1669, 0.5446], ["Si", 0.3331, 0.4996, 0.5444], ["Si", 0.4996, 0.8314, 0.5441], ["Si", 0.4996, 0.3336, 0.5442], ["Si", 0.6667, 0.6667, 0.5443], ["Si", 0.834, 0.0006, 0.5447], ["Si", 0.6672, 0.1662, 0.5439], ["Si", 0.8313, 0.4993, 0.544], ["Si", 0.0006, 0.8337, 0.5448], ["Si", 0.0007, 0.334, 0.5443], ["C", 0.1667, 0.5, 0.5305], ["C", 0.3333, 0.8333, 0.5305], ["C", 0.1667, 1.0, 0.5305], ["C", 0.3333, 0.3333, 0.5305], ["C", 0.5, 0.6667, 0.5305], ["C", 0.5, 0.1667, 0.5305], ["C", 0.6667, 0.5, 0.5305], ["C", 0.8333, 0.8333, 0.5305], ["C", 0.6667, 1.0, 0.5305], ["C", 0.8333, 0.3333, 0.5305], ["C", 0.0, 0.6667, 0.5305], ["C", 0.0, 0.1667, 0.5305], ["Si", 0.1667, 0.5, 0.4891], ["Si", 0.3333, 0.8333, 0.4891], ["Si", 0.1667, 1.0, 0.4891], ["Si", 0.3333, 0.3333, 0.4891], ["Si", 0.5, 0.6667, 0.4891], ["Si", 0.5, 0.1667, 0.4891], ["Si", 0.6667, 0.5, 0.4891], ["Si", 0.8333, 0.8333, 0.4891], ["Si", 0.6667, 1.0, 0.4891], ["Si", 0.8333, 0.3333, 0.4891], ["Si", 0.0, 0.6667, 0.4891], ["Si", 0.0, 0.1667, 0.4891], ["C", 0.1667, 0.6667, 0.4753], ["C", 0.3333, 0.0, 0.4753], ["C", 0.1667, 0.1667, 0.4753], ["C", 0.3333, 0.5, 0.4753], ["C", 0.5, 0.8333, 0.4753], ["C", 0.5, 0.3333, 0.4753], ["C", 0.6667, 0.6667, 0.4753], ["C", 0.8333, 0.0, 0.4753], ["C", 0.6667, 0.1667, 0.4753], ["C", 0.8333, 0.5, 0.4753], ["C", 0.0, 0.8333, 0.4753], ["C", 0.0, 0.3333, 0.4753], ["Si", 0.1667, 0.6667, 0.434], ["Si", 0.3333, 0.0, 0.434], ["Si", 0.1667, 0.1667, 0.434], ["Si", 0.3333, 0.5, 0.434], ["Si", 0.5, 0.8333, 0.434], ["Si", 0.5, 0.3333, 0.434], ["Si", 0.6667, 0.6667, 0.434], ["Si", 0.8333, 0.0, 0.434], ["Si", 0.6667, 0.1667, 0.434], ["Si", 0.8333, 0.5, 0.434], ["Si", 0.0, 0.8333, 0.434], ["Si", 0.0, 0.3333, 0.434], ["C", 1.0, 0.5, 0.4204], ["C", 0.1667, 0.8333, 0.4204], ["C", 0.0, 0.0, 0.4204], ["C", 0.1667, 0.3333, 0.4204], ["C", 0.3333, 0.6667, 0.4204], ["C", 0.3333, 0.1667, 0.4204], ["C", 0.5, 0.5, 0.4204], ["C", 0.6667, 0.8333, 0.4204], ["C", 0.5, 1.0, 0.4204], ["C", 0.6667, 0.3333, 0.4204], ["C", 0.8333, 0.6667, 0.4204], ["C", 0.8333, 0.1667, 0.4204], ["Si", 1.0, 0.5, 0.379], ["Si", 0.1667, 0.8333, 0.379], ["Si", 0.0, 0.0, 0.379], ["Si", 0.1667, 0.3333, 0.379], ["Si", 0.3333, 0.6667, 0.379], ["Si", 0.3333, 0.1667, 0.379], ["Si", 0.5, 0.5, 0.379], ["Si", 0.6667, 0.8333, 0.379], ["Si", 0.5, 1.0, 0.379], ["Si", 0.6667, 0.3333, 0.379], ["Si", 0.8333, 0.6667, 0.379], ["Si", 0.8333, 0.1667, 0.379], ["C", 0.1667, 0.6667, 0.3652], ["C", 0.3333, 0.0, 0.3652], ["C", 0.1667, 0.1667, 0.3652], ["C", 0.3333, 0.5, 0.3652], ["C", 0.5, 0.8333, 0.3652], ["C", 0.5, 0.3333, 0.3652], ["C", 0.6667, 0.6667, 0.3652], ["C", 0.8333, 0.0, 0.3652], ["C", 0.6667, 0.1667, 0.3652], ["C", 0.8333, 0.5, 0.3652], ["C", 0.0, 0.8333, 0.3652], ["C", 0.0, 0.3333, 0.3652], ["H", 0.1667, 0.6667, 0.3418], ["H", 0.3333, 0.0, 0.3418], ["H", 0.1667, 0.1667, 0.3418], ["H", 0.3333, 0.5, 0.3418], ["H", 0.5, 0.8333, 0.3418], ["H", 0.5, 0.3333, 0.3418], ["H", 0.6667, 0.6667, 0.3418], ["H", 0.8333, 0.0, 0.3418], ["H", 0.6667, 0.1667, 0.3418], ["H", 0.8333, 0.5, 0.3418], ["H", 0.0, 0.8333, 0.3418], ["H", 0.0, 0.3333, 0.3418], ["Si", 0.9981, 0.4981, 0.9982], ["Si", 0.1667, 0.8316, 0.9991], ["Si", 0.9972, 0.9979, 0.9995], ["Si", 0.1649, 0.3309, 0.9981], ["Si", 0.3348, 0.6643, 0.999], ["Si", 0.3313, 0.1684, 0.9991], ["Si", 0.506, 0.5024, 0.0001], ["Si", 0.6683, 0.837, 0.0], ["Si", 0.4978, 0.9979, 0.9988], ["Si", 0.6599, 0.3303, 0.0008], ["Si", 0.8336, 0.6642, 0.0107], ["Si", 0.8305, 0.1681, 0.9983], ["C", 0.1663, 0.6649, 0.0128], ["C", 0.3317, 0.0001, 0.0128], ["C", 0.1636, 0.1646, 0.0132], ["C", 0.3344, 0.498, 0.0126], ["C", 0.4996, 0.8322, 0.0133], ["C", 0.4971, 0.3333, 0.0143], ["C", 0.6689, 0.6699, 0.0149], ["C", 0.8335, 0.0025, 0.0133], ["C", 0.6641, 0.165, 0.0133], ["C", 0.832, 0.4963, 0.0142], ["C", 0.001, 0.8328, 0.0141], ["C", 0.9991, 0.3334, 0.0125], ["Si", 0.1672, 0.6661, 0.0543], ["Si", 0.3334, 1.0, 0.0543], ["Si", 0.1659, 0.1668, 0.0544], ["Si", 0.3328, 0.4987, 0.0543], ["Si", 0.4999, 0.8336, 0.0546], ["Si", 0.4982, 0.3323, 0.055], ["Si", 0.6659, 0.6673, 0.0564], ["Si", 0.8334, 0.0016, 0.0546], ["Si", 0.6657, 0.1655, 0.0545], ["Si", 0.8334, 0.4981, 0.0561], ["Si", 0.0014, 0.8345, 0.0561], ["Si", 0.0004, 0.3333, 0.0541], ["C", 0.1667, 0.5, 0.0687], ["C", 0.3333, 0.8333, 0.0687], ["C", 0.1667, 1.0, 0.0687], ["C", 0.3333, 0.3333, 0.0687], ["C", 0.5, 0.6667, 0.0687], ["C", 0.5, 0.1667, 0.0687], ["C", 0.6667, 0.5, 0.0687], ["C", 0.8333, 0.8333, 0.0687], ["C", 0.6667, 1.0, 0.0687], ["C", 0.8333, 0.3333, 0.0687], ["C", 0.0, 0.6667, 0.0687], ["C", 0.0, 0.1667, 0.0687], ["Si", 0.1667, 0.5, 0.1101], ["Si", 0.3333, 0.8333, 0.1101], ["Si", 0.1667, 1.0, 0.1101], ["Si", 0.3333, 0.3333, 0.1101], ["Si", 0.5, 0.6667, 0.1101], ["Si", 0.5, 0.1667, 0.1101], ["Si", 0.6667, 0.5, 0.1101], ["Si", 0.8333, 0.8333, 0.1101], ["Si", 0.6667, 1.0, 0.1101], ["Si", 0.8333, 0.3333, 0.1101], ["Si", 0.0, 0.6667, 0.1101], ["Si", 0.0, 0.1667, 0.1101], ["C", 0.1667, 0.6667, 0.1239], ["C", 0.3333, 0.0, 0.1239], ["C", 0.1667, 0.1667, 0.1239], ["C", 0.3333, 0.5, 0.1239], ["C", 0.5, 0.8333, 0.1239], ["C", 0.5, 0.3333, 0.1239], ["C", 0.6667, 0.6667, 0.1239], ["C", 0.8333, 0.0, 0.1239], ["C", 0.6667, 0.1667, 0.1239], ["C", 0.8333, 0.5, 0.1239], ["C", 0.0, 0.8333, 0.1239], ["C", 0.0, 0.3333, 0.1239], ["Si", 0.1667, 0.6667, 0.1652], ["Si", 0.3333, 0.0, 0.1652], ["Si", 0.1667, 0.1667, 0.1652], ["Si", 0.3333, 0.5, 0.1652], ["Si", 0.5, 0.8333, 0.1652], ["Si", 0.5, 0.3333, 0.1652], ["Si", 0.6667, 0.6667, 0.1652], ["Si", 0.8333, 0.0, 0.1652], ["Si", 0.6667, 0.1667, 0.1652], ["Si", 0.8333, 0.5, 0.1652], ["Si", 0.0, 0.8333, 0.1652], ["Si", 0.0, 0.3333, 0.1652], ["C", 1.0, 0.5, 0.1788], ["C", 0.1667, 0.8333, 0.1788], ["C", 0.0, 0.0, 0.1788], ["C", 0.1667, 0.3333, 0.1788], ["C", 0.3333, 0.6667, 0.1788], ["C", 0.3333, 0.1667, 0.1788], ["C", 0.5, 0.5, 0.1788], ["C", 0.6667, 0.8333, 0.1788], ["C", 0.5, 1.0, 0.1788], ["C", 0.6667, 0.3333, 0.1788], ["C", 0.8333, 0.6667, 0.1788], ["C", 0.8333, 0.1667, 0.1788], ["Si", 1.0, 0.5, 0.2202], ["Si", 0.1667, 0.8333, 0.2202], ["Si", 0.0, 0.0, 0.2202], ["Si", 0.1667, 0.3333, 0.2202], ["Si", 0.3333, 0.6667, 0.2202], ["Si", 0.3333, 0.1667, 0.2202], ["Si", 0.5, 0.5, 0.2202], ["Si", 0.6667, 0.8333, 0.2202], ["Si", 0.5, 1.0, 0.2202], ["Si", 0.6667, 0.3333, 0.2202], ["Si", 0.8333, 0.6667, 0.2202], ["Si", 0.8333, 0.1667, 0.2202], ["C", 0.1667, 0.6667, 0.234], ["C", 0.3333, 0.0, 0.234], ["C", 0.1667, 0.1667, 0.234], ["C", 0.3333, 0.5, 0.234], ["C", 0.5, 0.8333, 0.234], ["C", 0.5, 0.3333, 0.234], ["C", 0.6667, 0.6667, 0.234], ["C", 0.8333, 0.0, 0.234], ["C", 0.6667, 0.1667, 0.234], ["C", 0.8333, 0.5, 0.234], ["C", 0.0, 0.8333, 0.234], ["C", 0.0, 0.3333, 0.234], ["H", 0.1667, 0.6667, 0.2574], ["H", 0.3333, 0.0, 0.2574], ["H", 0.1667, 0.1667, 0.2574], ["H", 0.3333, 0.5, 0.2574], ["H", 0.5, 0.8333, 0.2574], ["H", 0.5, 0.3333, 0.2574], ["H", 0.6667, 0.6667, 0.2574], ["H", 0.8333, 0.0, 0.2574], ["H", 0.6667, 0.1667, 0.2574], ["H", 0.8333, 0.5, 0.2574], ["H", 0.0, 0.8333, 0.2574], ["H", 0.0, 0.3333, 0.2574], ["La", 0.2034, 0.2068, 0.6722], ["Mg", 0.1848, 0.9371, 0.8015], ["O", 0.3583, 0.0421, 0.8263], ["O", 0.0291, 0.2773, 0.6959], ["O", 0.1634, 0.3227, 0.9623], ["La", 0.7848, 0.7019, 0.7949], ["O", 0.4565, 0.8545, 0.7627], ["O", 0.6798, 0.293, 0.8485], ["La", 0.4378, 0.6018, 0.8516], ["La", 0.0878, 0.4837, 0.6671], ["O", 0.3037, 0.6461, 0.635], ["La", 0.0315, 0.9922, 0.7455], ["La", 0.0211, 0.8055, 0.6688], ["O", 0.1771, 0.2556, 0.891], ["O", 0.6809, 0.8367, 0.6355], ["O", 0.6582, 0.3406, 0.9661], ["Mg", 0.1632, 0.6586, 0.9457], ["O", 0.8473, 0.1913, 0.6351], ["La", 0.3752, 0.3933, 0.9308], ["Mg", 0.9012, 0.0551, 0.8017], ["La", 0.0207, 0.5307, 0.8108], ["La", 0.4332, 0.0627, 0.6633], ["O", 0.5413, 0.5291, 0.9653], ["O", 0.7585, 0.8833, 0.7701], ["La", 0.5611, 0.2654, 0.8013], ["La", 0.8195, 0.4994, 0.7406], ["O", 0.9697, 0.6774, 0.8456], ["O", 0.0365, 0.5127, 0.7578], ["O", 0.6365, 0.2958, 0.6339], ["O", 0.567, 0.5761, 0.6978], ["La", 0.7404, 0.2986, 0.9263], ["O", 0.4845, 0.4095, 0.8353], ["O", 0.674, 0.8291, 0.9646], ["O", 0.3334, 0.662, 0.9632], ["La", 0.2238, 0.785, 0.8632], ["O", 0.8324, 0.6715, 0.6353], ["Mg", 0.4331, 0.9014, 0.8051], ["La", 0.5529, 0.7204, 0.7381], ["La", 0.3327, 0.1959, 0.863], ["O", 0.4903, 0.2678, 0.6952], ["O", 0.7905, 0.4792, 0.7944], ["La", 0.9775, 0.1369, 0.93], ["O", 0.9864, 0.9734, 0.9643], ["O", 0.1934, 0.8515, 0.6359], ["O", 0.8361, 0.8889, 0.9075], ["La", 0.4901, 0.6948, 0.6648], ["O", 0.2497, 0.0059, 0.7622], ["O", 0.5902, 0.2286, 0.7499], ["O", 0.988, 0.5031, 0.9627], ["O", 0.9597, 0.1747, 0.7663], ["Mg", 0.3797, 0.125, 0.7302], ["Mg", 0.0483, 0.3013, 0.8671], ["O", 0.0052, 0.9438, 0.8071], ["O", 0.9188, 0.567, 0.6932], ["La", 0.8292, 0.0353, 0.6684], ["O", 0.458, 0.8275, 0.8438], ["O", 0.2718, 0.763, 0.9109], ["O", 0.5968, 0.5352, 0.7575], ["O", 0.6392, 0.9169, 0.7046], ["O", 0.2742, 0.2556, 0.7291], ["La", 0.9412, 0.907, 0.8617], ["La", 0.5178, 0.8203, 0.9272], ["O", 0.9543, 0.7437, 0.7527], ["O", 0.1634, 0.4947, 0.8468], ["O", 0.6391, 0.0833, 0.8022], ["La", 0.8095, 0.7241, 0.9422], ["O", 0.5264, 0.9764, 0.6335], ["O", 0.5591, 0.0364, 0.9029], ["O", 0.5052, 0.5108, 0.6357], ["La", 0.6893, 0.0713, 0.7538], ["La", 0.1371, 0.3731, 0.7396], ["O", 0.8886, 0.2458, 0.8955], ["O", 0.9779, 0.5163, 0.6325], ["O", 0.2073, 0.762, 0.8007], ["O", 0.0007, 0.9872, 0.6958], ["O", 0.4914, 0.9893, 0.9632], ["Mg", 0.4821, 0.4056, 0.724], ["O", 0.3277, 0.1675, 0.6353], ["O", 0.2644, 0.9433, 0.703], ["O", 0.4847, 0.6062, 0.8994], ["La", 0.6799, 0.0831, 0.8577], ["O", 0.1662, 0.3388, 0.6367], ["O", 0.1763, 0.9591, 0.8826], ["La", 0.7236, 0.5143, 0.8642], ["O", 0.7137, 0.7246, 0.8429], ["O", 0.8267, 0.1705, 0.9625], ["La", 0.3364, 0.0166, 0.9294], ["O", 0.7941, 0.5479, 0.9114], ["O", 0.1554, 0.8249, 0.9634], ["La", 0.2185, 0.7699, 0.7437], ["O", 0.008, 0.006, 0.6372], ["O", 0.9176, 0.1149, 0.8428], ["O", 0.3315, 0.178, 0.9635], ["O", 0.2957, 0.6056, 0.7146], ["La", 0.6741, 0.4721, 0.6644], ["O", 0.4639, 0.2616, 0.9041]]}, "definitions": "The barrier for holes is the channel's valence edge less the insulator's, and that for electrons is the insulator's conduction edge less the channel's. By our own rule, the glass's valence edge passes over one filled level for every 20 anions, which in oxides usually puts it 0.2 to 0.7 eV under the highest, and with nitrogen can put it further. Its conduction edge passes over up to as many empty levels that are spread over fewer than ten atoms.", "run_times": ["r²SCAN and HSE06 on the channel's crystal (8 atoms): 8 s on 16 vCPUs (Intel Xeon).", "melt, quench and vibrations of the glass with PET-MAD, 6 runs (96 atoms): 672 to 782 s each on 4 vCPUs (Intel Xeon).", "r²SCAN relaxation of the glass in the DFT code, 6 runs (96 atoms): 94 to 1,003 s each on 16 vCPUs (AMD EPYC).", "levels of the glass in the DFT code, once with HSE06 and twice with dielectric-dependent PBE0, 6 runs (96 atoms): 298 to 543 s each on 16 vCPUs (AMD EPYC, Intel Xeon).", "melt and quench of the insulator on the channel with PET-MAD, 10 runs (264 atoms): 1,046 to 1,795 s each on 16 vCPUs (AMD EPYC).", "r²SCAN relaxation of the stack in the DFT code, 10 runs (360 atoms): 270 to 713 s each on 16 vCPUs (AMD EPYC, Intel Xeon)."]}